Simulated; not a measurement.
{"formula": "BaMg6Zn2", "space_group": "P4/mmm", "property": "plasma frequency and Fermi velocity", "method": {"name": "r²SCAN", "program": "The DFT code and BoltzTraP2 26.3.1", "known_error": "In our tests on 28 metals, its plasma frequencies missed the measured ones by 13% in the median and were mostly too high, most of all in the magnets Fe and FeSn, at 1.7 and 2.6 times the measured."}, "notes": ["BoltzTraP2 interpolated the bands from 1560 irreducible k-points. The sums over the Fermi surface are at 300 K, without spin–orbit coupling. The plasma frequency is Drude's, unscreened. All electrons are taken to have one mean free path λ, which isn't calculated. Correlations that make electrons heavier are left out."], "values": {"plasma_frequency_eV": 5.42, "rms_fermi_velocity_1e5_m_per_s": 7.58, "resistivity_times_mean_free_path_1e-16_ohm_m2": 13.3, "lowest_plasma_frequency_eV": 4.68, "highest_plasma_frequency_eV": 5.75, "resistivity_times_mean_free_path_along_best_axis_1e-16_ohm_m2": 11.5, "resistivity_times_mean_free_path_along_worst_axis_1e-16_ohm_m2": 19.2}, "structure": {"cell": {"a": 4.67, "c": 10.091}, "sites": [["Ba", "1a", 0, 0, 0], ["Mg", "1b", 0, 0, 0.5], ["Mg", "1d", 0.5, 0.5, 0.5], ["Mg", "4i", 0, 0.5, 0.2913], ["Zn", "2h", 0.5, 0.5, 0.1313]], "relaxed_in": "r²SCAN", "starting_structure": "a calculated one from the Alexandria database"}, "ground_state": {"method": "r²SCAN", "program": "dft", "energy_above_hull_meV_per_atom": 28, "magnetic_order": "none"}, "notes_on_the_results": {"notes": ["The plasma frequency is 5.75 eV in the ab plane and 4.68 along c, with a root mean square of 5.42. On their own k-mesh, these sums have 0.48 states per eV and atom at the Fermi level.", "The resistivity times λ is 11.5 × 10⁻¹⁶ Ω m² in the ab plane and 19.2 along c, with a harmonic mean of 13.3."]}, "run_times": {"this_property": ["r²SCAN single point with band energies (9 atoms, 196 k-points, bands at 50 k-points): 25 s on 4 vCPUs (AMD EPYC).", "r²SCAN single point with band energies, 8 runs (9 atoms, 196 k-points): from 11 s (bands at 105 k-points) to 43 s (bands at 1,560 k-points) on 16 vCPUs (AMD EPYC), summing to 2.4 min.", "BoltzTraP2, band interpolation and Boltzmann transport, 5 runs (9 atoms, 8 bands): from 9 s (50 irreducible k-points) to 28 s (1,560 irreducible k-points) on 4 vCPUs, summing to 74 s.", "Together these used 44 vCPU-minutes."]}}